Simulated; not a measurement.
{"formula": "MgTiV(PO4)3", "space_group": "Cc", "property": "magnetic ground state among collinear orders", "method": {"name": "r²SCAN+U (U = 1.4 eV on Ti and 1 eV on V)", "program": "dft", "known_error": "On oxides and halides with a U in our tests, it told rightly whether a magnet has a net moment or is an antiferromagnet in 158 of 184, missed measured ordered moments by 0.3 μB on average, and gave an order to 10 of 11 that really have none. Its competing phases and elements may have used one too. Put on one zero, their energies agreed within 0.13 meV per atom in nine of ten, but about one magnetic run in fifty ended in another state."}, "notes": ["The moments are spins alone, and a site's is that within a sphere whose radius is about 0.4 of its atom's shortest bond.", "The crystal's structure is within 0.1 Å of space group R3c.", "In our tests on oxides, the gap in r²SCAN with a U missed measured ones by 0.5 eV on average, and was about as often too wide as too narrow.", "With a U, an order of the d orbitals can distort a crystal far more than it really does."], "caution": "Some of these results are doubtful; see the notes after them.", "values": {"magnetic_order": "ferromagnetic", "kind_of_order_is_decided_in_this_method": false, "net_moment_μB_per_formula_unit": 2.0, "magnetisation_T": 0.11, "site_moments_μB": {"V": 1.49}, "list_of_orders": [{"order": "spins opposed in 3/4 of the V–V pairs at 5.99 Å and none at 6.04 Å", "energy_meV_per_magnetic_atom": -0.1}, {"order": "parallel spins", "energy_meV_per_magnetic_atom": 0}, {"order": "spins opposed in 1/4 of the V–V pairs at 5.99 Å and half at 6.04 Å", "energy_meV_per_magnetic_atom": 0.1}, {"order": "spins opposed in half of the V–V pairs at 5.99 Å and all at 6.04 Å", "energy_meV_per_magnetic_atom": 0.2}, {"order": "spins opposed in all of the V–V pairs at 5.99 Å and all at 6.04 Å", "energy_meV_per_magnetic_atom": 0.4}]}, "structure": {"cell": {"a": 14.526, "b": 8.54, "c": 8.464, "beta": 124.4}, "sites": [["Mg", "4a", 0, 0.2494, 0], ["Ti", "4a", 0.1461, 0.25, 0.8552], ["V", "4a", 0.3608, 0.2481, 0.6413], ["P", "4a", 0.1064, 0.3987, 0.456], ["P", "4a", 0.2522, 0.0446, 0.2459], ["P", "4a", 0.4005, 0.3962, 0.0448], ["O", "4a", 0.0186, 0.3261, 0.26], ["O", "4a", 0.086, 0.4223, 0.9439], ["O", "4a", 0.0961, 0.3426, 0.6192], ["O", "4a", 0.1577, 0.1491, 0.0873], ["O", "4a", 0.1939, 0.0609, 0.813], ["O", "4a", 0.2186, 0.3558, 0.4987], ["O", "4a", 0.2852, 0.3482, 0.0002], ["O", "4a", 0.3057, 0.0547, 0.6715], ["O", "4a", 0.3441, 0.1484, 0.4048], ["O", "4a", 0.4131, 0.3376, 0.8914], ["O", "4a", 0.4185, 0.4253, 0.5595], ["O", "4a", 0.486, 0.3227, 0.2439]], "relaxed_in": "r²SCAN+U (U = 1.4 eV on Ti and 1 eV on V)", "starting_structure": "a calculated one from the Materials Project"}, "ground_state": {"method": "r²SCAN+U", "program": "dft", "energy_above_hull_meV_per_atom": 9}, "notes_on_the_results": {"notes": ["By their coarse meshes of k-points, the list's energies can be several meV off.", "The lowest orders that were compared lie within 1 meV per magnetic atom of each other, so in this method the crystal would order only below about 10 K, if at all, unless other pairs of spins couple more strongly.", "The crystal's relaxation began in space group R3c with 36 atoms in the primitive cell, and didn't keep that symmetry.", "The magnetic order is undecided, since the lowest states are too close to rank with confidence. One of them has opposed spins and no net moment, and the values are for another.", "No state is clearly lower than this one, of those found from ten collinear starts. The list's distances and energies, per V, are from rougher runs with fewer k-points, on the structure relaxed from parallel spins. With the full k-points, and relaxed only where that promised a gain, the best other state lies 0.1 meV per V lower. That is so slight that parallel spins are shown by convention. The gap depends on the order: in r²SCAN+U and on the same k-points, another state, with opposed spins and no net moment, has a gap that is 0.09 eV wider. In the rougher runs, an opposed order at +0.4 meV per V has a gap in r²SCAN+U that is 0.14 eV wider than parallel spins'. The list leaves out further states, from +0.3 up.", "The electrons with a U may settle in several states, and this is the lowest that a search found in this cell. The orbitals with a U have less symmetry than the starting structure, and the atoms were free to follow. A run that starts from free atoms' orbitals, with high parallel spins, ends instead in a metal. That lies 20 meV per atom above the lowest state that a search of the orbitals finds, with both on a starting guess that a learned potential had relaxed and DFT hadn't."]}}